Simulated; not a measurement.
{"formula": "MgAu3Al2", "space_group": "P4/mmm", "property": "orbital make-up of the electronic states", "method": {"name": "r²SCAN, with Löwdin's projections of the states", "program": "our DFT code", "known_error": "In our tests on 61 crystals, our DFT code and VASP agreed within 0.05 eV on a centre and 1 point on a share nine times in ten, but another choice of orbitals often changes a share by 10 to 60% of itself, and typically moves a centre by 0.1 eV, or by 0.3 for an early metal's d and 0.7 for a metal's p."}, "notes": ["Our DFT code projects the states on free atoms' orbitals, made orthogonal by Löwdin's method, and our own script averages over energy, so counts and shares are approximate.", "A shell's centre is the mean energy of the middle 80% of its filled states, over all its element's atoms, and its marks are the means around their 10% and 90% points. Its count includes its share of the bonds, so a formally empty shell has one too.", "Energies are from the Fermi level, and states are counted down to −12 eV, or −17 for Al 3p. A shell may have gaps between its marks, so its centre is a mean and needn't be a level. Weight in a distant band can pull a mark far out, and the centre too.", "Densities of states are of both spins, and are converged to about 5%, except beside narrow peaks and in dips. Those at the Fermi level are averaged over about 0.1 eV, so beside a steep edge they take in its tail.", "These states are calculated without spin–orbit coupling, which would split Au 5d."], "caution": "Some of these results are doubtful; see the notes after them.", "structure": {"cell": {"a": 3.216, "c": 9.607}, "sites": [["Mg", "1a", 0, 0, 0], ["Au", "1d", 0.5, 0.5, 0.5], ["Au", "2h", 0.5, 0.5, 0.1818], ["Al", "2g", 0, 0, 0.335]], "relaxed_in": "r²SCAN", "starting_structure": "a calculated one from the Alexandria database"}, "values": {"filled_shells": {"Au 5d": {"electrons_per_atom": 9.7, "centre_eV": -5.8, "lower_mark_eV": -7.3, "upper_mark_eV": -4.2}, "Al 3p": {"electrons_per_atom": 2.5, "centre_eV": -4.99, "lower_mark_eV": -9.0, "upper_mark_eV": -1.0}}, "states_at_the_fermi_level_per_eV_per_atom": 0.27, "mean_states_per_eV_per_atom_in_ranges_from_the_fermi_level": {"−1.5 to 0 eV": 0.25, "−0.3 to 0 eV": 0.27, "0 to 0.3 eV": 0.26, "0 to 1.5 eV": 0.3}, "shares_at_the_fermi_level_percent": {"Al 3p": 30, "Au 5d": 13, "the rest": 58}, "states_at_the_fermi_level_per_eV_per_atom_of_its_element": {"Au 5d": 0.069, "Al 3p": 0.24}}, "ground_state": {"method": "r²SCAN", "program": "our DFT code", "energy_above_hull_meV_per_atom": 96, "magnetic_order": "none"}, "notes_on_the_results": {"notes": ["Within 1.5 eV of the Fermi level the density of states, per eV and atom and averaged over about 0.1 eV, is highest (0.34) at the upper end of that range. Within 1.5 eV of the Fermi level it is lowest (0.23) at −1.05 eV.", "The rest of the states lies in shells that aren't named, such as most elements' outer s, or in no orbital, as between the atoms. At the Fermi level it is so large that the named shells are a poor description. Most metals' empty p shells aren't projected on, so their neighbours' counts and shares take in part of that weight.", "The remaining notes are on the crystal's structure and ground state.", "Another structure of this formula, one built by analogy with a form of SrAu₃Al₂, in space group Pnma, lies 11 meV per atom below the crystal."]}, "run_times": {"this_property": ["Our DFT code, r²SCAN single point with density of states (6 atoms, 484 k-points, 2,800-point k-mesh for the density of states): 21 s on 4 vCPUs (AMD EPYC)."]}}